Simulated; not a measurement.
{"material": "amorphous Al₀.₈Y₀.₂O₁.₅ on GaSb", "family": "amorphous insulators on silicon, germanium and other cubic channels", "design": {"channel": "GaSb", "host": "Al", "guest": "Y", "share": 0.2, "nitrogen": 0}, "what": "band alignment of amorphous Al₀.₈Y₀.₂O₁.₅ and GaSb(001), as the mean of 10 stacks", "method": "A stack is periodic, with two abrupt interfaces on GaSb(001), and has no native oxide, interlayer or hydrogen. No fixed charge is added. Both of the channel's faces end in Ga. The insulator has just enough extra anions to take the electrons of the faces' cut bonds. The insulator was melted and quenched between the faces by the learned potential PET-MAD, with every mass set to 25 u, under restraints that keep the channel whole, its back bonds free of anions, the anions apart and the film unpolarised. Then r²SCAN relaxed it for up to about eight steps at one k-point, with the channel's inner planes held, and lined up the two sides by the potentials at their atoms. The insulator's edges are medians over 6 cells of the glass alone, which PET-MAD quenched and r²SCAN relaxed. They are from PBE0 with 1/ε∞ of exact exchange, in one snapshot of PET-MAD's zero-point and 300 K vibrations. The channel's edges are HSE06's at r²SCAN's lattice, with the valence edge raised as spin–orbit coupling raises r²SCAN's. The code is our DFT code, but for the channel's lattice and spin–orbit shift and the glass's ε∞, which are VASP's. VASP is version 6.6.1, in our patched build r9 for the channel, and our patched build r10 for the permittivity. Stacks and cells of the glass are tested by their structures, with limits of our own, and those that fail are left out of the means. A stack fails if no chain of bonds leads through its insulator, if it holds a molecule of N₂, or if it partly crystallised. A cell of the glass fails for either of the last two reasons, and also counts as partly crystallised if neighbouring cations' bond-order vectors q₆ overlap by over 0.5 on average. One with a bond between two anions is also run in r²SCAN on 2×2×2 k-points, and fails unless it has a gap of at least 0.5 eV there. Any that fail several tests are counted under only one. The method's own check against measurements was made without these tests. PET-MAD gives forces in two ways, as the gradient of its energy and by a quicker direct prediction, which needn't agree with it. The glass alone was quenched with the gradient. The stacks, and the glasses in the method's own check against measurements, were quenched with the direct forces. On average, the middles of the stacks' films are 91% as dense as the glass. The optical permittivity is from r²SCAN in VASP.", "check_against_measurements": {"summary": "This method failed its check, against internal photoemission from one group on 12 channels and photoemission from seven groups on silicon. Between channels, a change in the insulator's conduction edge over the channel's valence edge was 0.68 eV off (root mean square), where 0.5 was allowed and predicting no change gives 0.70. A change of insulator was 0.69 eV off for electrons, against 0.64, and 0.87 for holes, against 0.92. Without silica, both were about twice as far off as predicting no change. Against internal photoemission, the conduction edges of insulators other than silica lay 0.5 eV too low on silicon, on average, and 0.5 eV too high on germanium. Barriers for holes were 0.7 eV too high on average, and Al₂O₃'s and HfO₂'s on silicon 0.9 to 2.3 eV too high. Nine of the alloy channels weren't compared, SiGe among them. The channel's gap, which the barrier for electrons subtracts, is unchecked, as are the density, the permittivity and the bonds.", "properties": {}}, "caveats": ["The potential feels no long-range field, and it sets where the ions near the interface end up, and so the interface's dipole. Melting eight pairs again in r²SCAN moved their mean barriers by up to 0.7 eV, and the standard errors leave that out.", "A stack has a gap if r²SCAN gives it over 0.3 eV at its one k-point. The others are averaged in, and the mean is unsound if they are the majority.", "By our own rule, a cell is partly crystallised if its cations' strongest Bragg peak is over half a perfect crystal's. Glassy ones have 0.15 to 0.4 of it, and some lie between.", "The hybrid's gaps of these glasses can miss those of real films by about 2 eV either way. Silica's is 9.9 eV against a measured 8.9 (Afanas'ev and Stesmans, 2000)."], "against_photoemission": "This very pair wasn't compared. In the check's Al₂O₃ on GaSb, the insulator's conduction edge over the channel's valence edge is within 0.1 eV of one group's measured value, and the barrier for holes is 1.14 eV above what follows from that group's gap of the insulator. This design may miss by another amount.", "percent_of_stacks_with_a_gap": 100.0, "channel_gap_ev": 0.516, "values": {"electron_barrier_ev": 2.514, "hole_barrier_ev": 3.856, "insulator_gap_ev": 6.885, "density_g_cm3": 3.554, "optical_permittivity": 2.969}, "standard_errors_of_sampling": {"electron_barrier_ev": 0.132, "hole_barrier_ev": 0.133, "insulator_gap_ev": 0.071, "density_g_cm3": 0.039, "optical_permittivity": 0.029}, "standard_deviation_between_stacks_ev": 0.386, "with_the_glass_edges_from": {"r2scan": {"electron_barrier_ev": 1.777, "hole_barrier_ev": 2.252}, "hse06": {"electron_barrier_ev": 1.997, "hole_barrier_ev": 3.073}, "dielectric_dependent_pbe0_at_rest": {"electron_barrier_ev": 2.62, "hole_barrier_ev": 4.064}}, "tests_of_the_structures": {"stacks": {"calculated": 10, "passed": 10}, "cells_of_the_glass": {"calculated": 6, "passed": 6}}, "definitions": "The barrier for holes is the channel's valence edge less the insulator's, and that for electrons is the insulator's conduction edge less the channel's. By our own rule, the glass's valence edge passes over one filled level for every 20 anions, which in oxides usually puts it 0.2 to 0.7 eV under the highest, and with nitrogen can put it further. Its conduction edge passes over up to as many empty levels that are spread over fewer than ten atoms.", "run_times": ["r²SCAN and HSE06 on the channel's crystal in our DFT code (8 atoms): 64 s on 16 vCPUs (AMD EPYC).", "melt and quench of the insulator on the channel with PET-MAD, 10 runs (275 atoms): 1,035 to 1,740 s each on 16 vCPUs (AMD EPYC, Intel Xeon).", "r²SCAN relaxation of the stack in our DFT code, 10 runs (275 atoms): 276 to 1,028 s each on 16 vCPUs (AMD EPYC, Intel Xeon).", "melt, quench and vibrations of the glass with PET-MAD, on its energy's gradient, 6 runs (115 atoms): 5,129 to 5,191 s each on 4 vCPUs (AMD EPYC).", "r²SCAN relaxation of the glass in our DFT code, 6 runs (115 atoms): 86 to 581 s each on 16 vCPUs (AMD EPYC, Intel Xeon).", "levels of the glass in our DFT code, once with HSE06 and twice with dielectric-dependent PBE0, 6 runs (115 atoms): 126 to 533 s each on 16 vCPUs (AMD EPYC, Intel Xeon)."]}